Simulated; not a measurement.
{"formula": "RbTl2AuO2", "space_group": "Pnnm", "property": "spin–orbit splittings at the band edges", "method": {"name": "r²SCAN with spin–orbit coupling", "program": "dft", "known_error": "In our tests on 11 semiconductors with no atom heavier than tellurium, r²SCAN's split-off energies were typically 5% under the measured ones (in Carrier and Wei, arXiv:cond-mat/0403409), while its gaps are usually too narrow, and its spin splittings have had only one test against measurement (Sakano et al., arXiv:1205.3005)."}, "notes": ["The bands, and so the gap, were made self-consistent with spin–orbit coupling, with no atom moved.", "The crystal has an inversion, which with time reversal keeps every level twofold, so no band's spins are split.", "Coordinates of k are in the reciprocal axes of the conventional cell."], "caution": "The crystal's structure or ground state is in some doubt; see the notes after the results.", "values": {"r²SCAN_gap_without_the_coupling_eV": 0.77, "r²SCAN_gap_with_the_coupling_eV": 0.67, "valence_top_at": "near k = (0, 0, 0.19)", "conduction_bottom_at": "Γ", "valence_spin_splitting_meV": 0, "valence_spin_splitting_coefficient_α_eV_Å": 0, "conduction_spin_splitting_meV": 0, "conduction_spin_splitting_coefficient_α_eV_Å": 0}, "structure": {"cell": {"a": 6.601, "b": 12.191, "c": 3.535}, "sites": [["Rb", "2a", 0, 0, 0], ["Tl", "4g", 0.3521, 0.2283, 0], ["Au", "2c", 0, 0.5, 0], ["O", "4g", 0.2303, 0.6079, 0]], "relaxed_in": "r²SCAN+rVV10", "starting_structure": "a calculated one, made by putting other elements into a structure from the Materials Project or the Crystallography Open Database and relaxing it with the learned potential PET-OMat"}, "ground_state": {"method": "r²SCAN+rVV10", "program": "dft", "energy_above_hull_meV_per_atom": 89, "magnetic_order": "none"}, "notes_on_the_results": {"notes": ["Without the coupling, neither edge is a threefold level that lies clear of the other bands, so no split-off energy is given.", "The remaining notes are on the crystal's structure and ground state.", "In our tests on compounds of Rh, Ir, Pd, Pt or Au with oxygen or a halogen, so narrow a gap in r²SCAN+rVV10 was typically 45 to 65% narrower than HSE06's, which may itself be too wide."]}, "run_times": {"this_property": ["r²SCAN single point, 2 runs (12 atoms): 7 s (36 k-points) and 16 s (162 k-points) on 4 vCPUs (Intel Xeon).", "r²SCAN single point with band energies (12 atoms, 80 k-points, bands at 115 k-points): 11 s on 16 vCPUs (Intel Xeon).", "r²SCAN single point with band energies (12 atoms, 80 k-points, bands at 21 k-points): 15 s on 4 vCPUs (Intel Xeon).", "r²SCAN+SOC single point with band energies (12 atoms, 60 k-points, with a search for the band edges over many further k-points): 24 s on 16 vCPUs (Intel Xeon).", "Together these used 12 vCPU-minutes."]}}